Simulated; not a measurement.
{"formula": "Ga5As2PS3", "space_group": "Pmm2", "property": "Seebeck coefficient against doping and temperature", "of": {"carriers": "electrons"}, "method": {"name": "Boltzmann equation at a constant relaxation time, on HSE06's bands with spin–orbit coupling, as our own script fitted them to its levels and r²SCAN's", "program": "The DFT code and BoltzTraP2 26.3.1", "known_error": "In our only tests with gaps over 1 eV in r²SCAN, on three oxides and TiCoSb, whose gaps reach 2.2 eV, it fell short of all 14 measured coefficients, typically by a third."}, "notes": ["BoltzTraP2 interpolated the bands from 358 k-points that symmetry leaves distinct, and misses further points near the edges by about 4 meV.", "Each mass is that of one parabolic band with as many electrons and the same conductivity or Seebeck coefficient.", "The values without an axis are for grains of all orientations side by side.", "While one sign of carrier conducts, the coefficient depends on how the relaxation time changes with energy, and not on its length. The second set of values has scattering in proportion to the density of states, which in doped crystals missed measurements by more, nearly always falling short, and sometimes had the wrong sign.", "Doping only moves the Fermi level in the static crystal's bands, which is crude at 10²¹ per cm³. Phonon drag and polarons are left out, and whether the crystal can be so doped or so heated isn't calculated.", "The remaining notes are on the crystal's structure and ground state.", "The gap in r²SCAN is typically 20 to 30% too narrow, by our tests."], "caution": "Some of these results are doubtful; see the notes after them.", "structure": {"cell": {"a": 3.853, "b": 11.556, "c": 5.521}, "sites": [["Ga", "1a", 0, 0, 0], ["Ga", "2g", 0, 0.3448, 0.0127], ["Ga", "2h", 0.5, 0.1686, 0.4881], ["As", "2g", 0, 0.174, 0.7508], ["P", "1c", 0.5, 0, 0.2465], ["S", "1b", 0, 0.5, 0.7801], ["S", "2h", 0.5, 0.3373, 0.2628]], "relaxed_in": "r²SCAN", "starting_structure": "a calculated one, made by putting other elements into a structure from the Materials Project or the Crystallography Open Database and relaxing it with the learned potential PET-OMat"}, "values": {"net_doping_per_cm3": [1e+18, 1e+19, 1e+20, 1e+21], "seebeck_coefficient_microvolt_per_K": {"300 K": [-306, -149, -57, null], "600 K": [-436, -251, -114, null], "900 K": [-519, -327, -168, null]}, "seebeck_coefficient_with_scattering_by_density_of_states_microvolt_per_K": {"300 K": [-226, -66, -21, null], "600 K": [-332, -152, -41, null], "900 K": [-405, -215, -69, null]}, "seebeck_coefficient_by_axis_microvolt_per_K": {"a": {"300 K": [-312, -155, -63, null], "600 K": [-448, -264, -127, null], "900 K": [-537, -345, -186, null]}, "b": {"300 K": [-297, -139, -48, null], "600 K": [-419, -234, -96, null], "900 K": [-496, -304, -146, null]}, "c": {"300 K": [-304, -147, -52, null], "600 K": [-430, -245, -102, null], "900 K": [-504, -312, -148, null]}}, "conductivity_over_relaxation_time_1e18_per_ohm_m_s": {"300 K": [0.14, 1.3, 10, null], "600 K": [0.12, 1.1, 9.5, null], "900 K": [0.1, 1.0, 8.8, null]}, "conductivity_over_relaxation_time_by_axis_1e18_per_ohm_m_s": {"a": {"300 K": [0.18, 1.7, 15, null], "600 K": [0.16, 1.6, 15, null], "900 K": [0.15, 1.5, 14, null]}, "b": {"300 K": [0.11, 0.95, 6.3, null], "600 K": [0.084, 0.79, 5.7, null], "900 K": [0.066, 0.64, 5.0, null]}, "c": {"300 K": [0.12, 1.2, 8.8, null], "600 K": [0.11, 1.0, 8.0, null], "900 K": [0.087, 0.85, 7.0, null]}}, "fermi_level_above_the_conduction_band_bottom_eV": {"300 K": [-0.02, 0.06, 0.23, null], "600 K": [-0.11, 0.02, 0.21, null], "900 K": [-0.24, -0.06, 0.17, null]}, "conductivity_mass_in_electron_masses": {"300 K": [0.21, 0.22, 0.28, null], "600 K": [0.24, 0.25, 0.3, null], "900 K": [0.28, 0.28, 0.32, null]}, "seebeck_mass_in_electron_masses": {"300 K": [0.23, 0.28, 0.41, null], "600 K": [0.32, 0.34, 0.45, null], "900 K": [0.41, 0.42, 0.52, null]}, "highest_power_factor_over_relaxation_time_1e10_W_per_m_K2_s": {"300 K": 4.9, "600 K": 17, "900 K": 40}, "doping_at_that_power_factor_per_cm3": {"300 K": 4e+20, "600 K": 8e+20, "900 K": 9e+20}, "seebeck_coefficient_at_that_power_factor_microvolt_per_K": {"300 K": -40, "600 K": -60, "900 K": -90}, "with_a_coefficient_of_at_least_100_microvolt_per_K": {"highest_power_factor_over_relaxation_time_1e10_W_per_m_K2_s": {"300 K": 3.4, "600 K": 13, "900 K": 37}, "doping_at_that_power_factor_per_cm3": {"300 K": 3e+19, "600 K": 1e+20, "900 K": 6e+20}, "seebeck_coefficient_at_that_power_factor_microvolt_per_K": {"300 K": -101, "600 K": -101, "900 K": -100}}, "gap_of_these_bands_eV": 2.06}, "ground_state": {"method": "r²SCAN", "program": "dft", "energy_above_hull_meV_per_atom": 17, "magnetic_order": "none"}, "notes_on_the_results": {"notes": ["The bands are r²SCAN's, corrected by a fit to HSE06's own levels at 62 k-points. Near the edges the fit misses a point that is left out of it by about 22 meV, on average.", "The bands have a gap of 2.06 eV, against a gap of 1.62 eV in r²SCAN with spin–orbit coupling.", "Within 0.3 eV of their bottom, the conduction bands have minima at Γ (one valley) and at the zone-boundary point k = (0, 0.5, 0.5) (one valley, 0.08 eV higher). Here k is in the reciprocal axes of the conventional cell. Near the valence band's top the fit misses one of HSE06's own levels by 93 meV. Valleys with a barrier of under 15 meV between them count as one.", "A null Seebeck coefficient at one doping is where the Fermi level would lie over 0.5 eV beyond the gap, which wasn't calculated.", "The highest power factor is sought among the dopings of 10¹⁷ to 10²¹ per cm³ that give the coefficient the carriers' own sign, and leave the Fermi level within 0.5 eV of the gap. At 600 and 900 K it is still rising at one of those limits. At 300, 600 and 900 K its coefficient is under 100 μV/K in size, so the carriers' own conduction of heat would leave a poor thermoelectric."]}, "run_times": {"this_property": ["r²SCAN+SOC single point with band energies, 7 runs (11 atoms, 32 k-points): from 12 s (bands at 8 k-points) to 51 s (bands at 122 k-points) on 16 vCPUs (AMD EPYC), summing to 3.5 min.", "Gaussian-process model of a hybrid's correction to the bands, 5 runs: 3 to 4 s each on 4 vCPUs, summing to 16 s.", "HSE06+SOC single point with band energies, 4 runs (11 atoms, 18 k-points, light settings): from 92 s (bands at 12 k-points) to 2.3 min (bands at 18 k-points) on 16 vCPUs (AMD EPYC), summing to 7.2 min.", "BoltzTraP2, band interpolation and Boltzmann transport (11 atoms, 18 bands, 358 irreducible k-points): 13 s on 4 vCPUs (Intel Xeon).", "BoltzTraP2, band interpolation and search for valleys (11 atoms, 18 bands, 358 irreducible k-points): 9 s on 4 vCPUs (Intel Xeon).", "Together these used 2.9 vCPU-hours."]}}